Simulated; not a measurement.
{"formula": "Ba7PtAg4", "space_group": "Cm", "property": "electric field gradients and quadrupole couplings", "method": {"name": "r²SCAN", "program": "dft", "known_error": "These runs use's own PAW data, which differ from the ground state's."}, "notes": ["The gradients are for atoms at rest. Vzz is the tensor's principal value of largest size. A coupling is the size of eQVzz/h, for the isotope's tabulated quadrupole moment Q (Stone, IAEA, INDC(NDS)-0833, 2021). A site's number counts its element's sites in the structure's order.", "Spin–orbit coupling is left out, which can move the gradients at and beside Pt. In our tests it moved some heavy elements' by next to nothing, and Bi's in Bi₂Se₃ by over half.", "We haven't compared a gradient at Pt with measurement, so the known error doesn't cover it."], "caution": "Some of these results are doubtful; see the notes after them.", "values": {"sites": {"Ba1": {"Vzz_1e21_V_per_m2": 3.62, "asymmetry": 0.79, "isotope": "137Ba", "quadrupole_coupling_size_MHz": 20.6, "highest_NQR_line_MHz": 11.3}, "Ba2": {"Vzz_1e21_V_per_m2": 3.11, "asymmetry": 0.78, "isotope": "137Ba", "quadrupole_coupling_size_MHz": 17.7, "highest_NQR_line_MHz": 9.72}, "Ba3": {"Vzz_1e21_V_per_m2": 1.21, "asymmetry": 0.18, "isotope": "137Ba", "quadrupole_coupling_size_MHz": 6.89, "highest_NQR_line_MHz": 3.46}, "Ba4": {"Vzz_1e21_V_per_m2": 4.3, "asymmetry": 0.56, "isotope": "137Ba", "quadrupole_coupling_size_MHz": 24.6, "highest_NQR_line_MHz": 12.9}, "Ba5": {"Vzz_1e21_V_per_m2": 8.49, "asymmetry": 0.02, "isotope": "137Ba", "quadrupole_coupling_size_MHz": 48.4, "highest_NQR_line_MHz": 24.2}, "Ba6": {"Vzz_1e21_V_per_m2": 3.54, "asymmetry": 0.21, "isotope": "137Ba", "quadrupole_coupling_size_MHz": 20.2, "highest_NQR_line_MHz": 10.2}, "Ba7": {"Vzz_1e21_V_per_m2": 4.82, "asymmetry": 0.36, "isotope": "137Ba", "quadrupole_coupling_size_MHz": 27.5, "highest_NQR_line_MHz": 14.0}, "Pt": {"Vzz_1e21_V_per_m2": 3.72, "asymmetry": 0.51, "Vzz_axis": "at 12° to its shortest bond (to Ba)"}, "Ag1": {"Vzz_1e21_V_per_m2": -3.18, "asymmetry": 0.52}, "Ag2": {"Vzz_1e21_V_per_m2": -4.33, "asymmetry": 0.57}, "Ag3": {"Vzz_1e21_V_per_m2": -5.11, "asymmetry": 0.51}, "Ag4": {"Vzz_1e21_V_per_m2": 0.79, "asymmetry": 0.93}}}, "structure": {"cell": {"a": 15.682, "b": 4.652, "c": 14.382, "beta": 106.09}, "sites": [["Ba", "2a", 0, 0, 0], ["Ba", "2a", 0.0661, 0, 0.5572], ["Ba", "2a", 0.2797, 0, 0.4057], ["Ba", "2a", 0.3774, 0, 0.7251], ["Ba", "2a", 0.5334, 0, 0.2635], ["Ba", "2a", 0.6892, 0, 0.8262], ["Ba", "2a", 0.7533, 0, 0.1364], ["Pt", "2a", 0.142, 0, 0.2006], ["Ag", "2a", 0.0335, 0, 0.778], ["Ag", "2a", 0.3329, 0, 0.9735], ["Ag", "2a", 0.7305, 0, 0.5812], ["Ag", "2a", 0.9118, 0, 0.347]], "relaxed_in": "r²SCAN", "starting_structure": "a calculated one from the Alexandria database"}, "ground_state": {"method": "r²SCAN", "program": "dft", "energy_above_hull_meV_per_atom": 70, "magnetic_order": "none"}, "notes_on_the_results": {"notes": ["By Löwdin's projections in the DFT code, Pt's d orbitals hold 9.20 electrons, and dxy + dx²−y² − (dxz + dyz)/2 − dz² is +0.03, with z along the axis of Vzz. These counts move charge from anions to cations, so they compare only between sites with like neighbours, and to about 0.03 electron. A positive imbalance makes Vzz more positive, but uneven p orbitals, which aren't counted, often outweigh it.", "The gradient at Pt is what is left of large parts that cancel.", "At Ba1, Ba2, Ba3, Ba4, Ba5, Ba6, Ba7, Ag1, Ag2, Ag3 and Ag4, a coarser mesh of k-points may change the gradient by up to a quarter, or by 0.04 × 10²¹ V/m² where it is small.", "Where the asymmetry is near 1, Vzz's sign and axis say little."]}, "run_times": {"this_property": ["r²SCAN single point with electric field gradients (12 atoms, 432 k-points): 2.1 min on 16 vCPUs (Intel Xeon).", "r²SCAN single point with electric field gradients on a coarser k-mesh as a check (12 atoms, 192 k-points): 3.9 min on 4 vCPUs (Intel Xeon).", "r²SCAN single point (12 atoms, 192 k-points): 66 s on 16 vCPUs (Intel Xeon).", "Together these used 67 vCPU-minutes."]}}